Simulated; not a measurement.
{"material": "amorphous Hf₃₀Al₂₉Ti₂₂Nb₁₉ oxide", "family": "amorphous high-κ oxides", "design": {"base": "Al", "second": "Hf", "second_percent": 30, "third": "Ti", "third_percent": 22, "fourth": "Nb", "fourth_percent": 19, "nitrogen": 0}, "nominal_atomic_percent": {"Al": 9.83, "Hf": 10.17, "Nb": 6.44, "O": 66.1, "Ti": 7.46}, "method": "One cell of this glass, which learned potentials quenched from the melt and DFT then relaxed. One cell's values scatter about the glass's. Springs kept the hot anions from pairing. So fast a quench leaves more disorder than a real glass has, and the composition may really crystallise or unmix. VASP then calculated the cells in r²SCAN+rVV10 at one k-point, without spin. A cell counts as relaxed if no force is over 0.15 eV/Å. A learned potential proposes how the ions follow a strain or a field, and directions in which it slides are pinned. That can leave one cell's modulus a fifth too high. The moduli are Voigt's averages, an upper bound. Neighbours are counted within 1.32 times the cation's usual distance to its three nearest anions, and their means are over the cations. The mean bond length averages each kind of bond's median. The formation energy is from the elements' crystals and molecules, whose runs had their own cutoff and k-meshes, with no correction. The electrons' responses are plain r²SCAN's. The spectrum is of independent electrons on a finer mesh, with the empty bands raised by HSE06's shift. Tauc's line is fitted where α is 30,000 to 200,000 per cm, and no gap is given where it ends well below the cells' lowest transitions. The index is at 633 nm, from ε∞ in a finite field, with that spectrum's dispersion.", "check_against_measurements": {"summary": "Against measurements on dense films and bulk glasses of oxides and oxynitrides, this method's mean error, and its root-mean-square error in a change, were: density 1% low and 5% (45 cases); Young's modulus 18% low and 21% (29 cases); index 1% high and 3% (34 cases); dielectric constant κ 3% low and 37% (76 cases); Tauc gap 13% low and 23% (31 cases, and 1 with no value). Over amorphous materials of all sorts, they were 1% high and 2% for 50 bond lengths, and 1% high and 13% for 53 coordination numbers. No formation energy or thermal conductivity was compared.", "properties": {"density": {"bar": "met", "least_change_taken_as_resolved": "12%"}, "Young's modulus": {"bar": "missed, with an error in a change of 21% (23% among films), against a bar of 11% and 64% for predicting no change", "least_change_taken_as_resolved": "26%"}, "refractive index": {"bar": "missed, with an error in a change of 4.1% among films, against a bar of 3.5% and 19% for predicting no change", "least_change_taken_as_resolved": "7%"}, "dielectric constant κ": {"bar": "missed, with an error in a change of 37% (45% among films), against a bar of 15% and 90% for predicting no change", "least_change_taken_as_resolved": "57%"}, "Tauc gap": {"bar": "missed, with an error in a change of 23%, against a bar of 9% and 39% for predicting no change", "least_change_taken_as_resolved": "26%"}, "mean bond length": {"bar": "missed, with an error in a change of 2.7% among films, against a bar of 2% and 22% for predicting no change", "least_change_taken_as_resolved": "4%"}, "mean coordination number": {"bar": "missed, with an error in a change of 13% (15% among films), against a bar of 10% and 69% for predicting no change", "least_change_taken_as_resolved": "17%"}}}, "atoms_in_the_cell": {"Al": 9, "Hf": 10, "Nb": 7, "O": 65, "Ti": 7}, "density_g_per_cm3": 5.659, "youngs_modulus_gpa": 127.145, "mean_coordination": 5.606, "mean_bond_length_angstrom": 1.981, "formation_energy_ev_per_atom": -3.292, "static_dielectric_constant": 17.065, "refractive_index": 2.076, "tauc_gap_ev": 4.421, "bulk_modulus_gpa": 110.744, "shear_modulus_gpa": 48.579, "electronic_dielectric_constant": 4.143, "hse06_gap_between_levels_at_gamma_ev": 4.543, "failures": [], "structure_from_the_learned_potential": {"cubic_cell_side_angstrom": 10.618, "positions_angstrom": {"Al": [[6.753, 5.894, 1.249], [4.548, 7.661, 2.388], [0.256, 9.802, 9.313], [3.867, 5.517, 0.195], [4.846, 9.054, 5.401], [5.262, 8.627, 0.166], [7.128, 10.232, 6.491], [7.54, 5.442, 3.904], [9.676, 7.274, 0.749]], "Hf": [[6.769, 4.971, 6.702], [9.234, 7.505, 6.573], [8.587, 4.842, 9.591], [5.58, 0.501, 1.923], [7.621, 8.748, 3.298], [7.568, 1.693, 4.349], [2.437, 1.515, 9.443], [2.732, 1.051, 4.384], [4.602, 1.398, 6.949], [4.788, 4.136, 3.28]], "Nb": [[7.397, 10.61, 9.853], [3.295, 4.543, 7.389], [9.894, 3.768, 6.238], [10.561, 0.279, 6.496], [2.232, 2.838, 1.674], [1.048, 6.742, 9.232], [3.457, 8.776, 7.936]], "O": [[1.54, 10.505, 10.491], [10.199, 9.276, 7.389], [4.349, 4.834, 9.237], [5.168, 6.685, 0.843], [2.365, 6.31, 10.524], [9.215, 8.595, 1.999], [5.953, 2.259, 3.066], [7.779, 8.712, 7.25], [4.56, 2.027, 9.037], [2.268, 3.251, 8.116], [0.33, 4.903, 5.247], [5.526, 6.457, 7.143], [8.162, 6.025, 5.552], [9.414, 8.311, 4.598], [3.895, 4.102, 1.295], [6.056, 4.768, 4.762], [3.428, 1.315, 0.734], [3.205, 2.27, 5.948], [10.549, 8.198, 10.13], [6.596, 9.172, 5.001], [9.778, 4.123, 8.01], [0.2, 6.766, 2.052], [1.192, 10.507, 5.234], [3.385, 0.04, 8.117], [7.049, 0.522, 8.167], [1.753, 8.642, 8.663], [1.489, 2.853, 10.603], [5.932, 8.904, 1.975], [3.607, 8.722, 1.154], [4.228, 8.178, 4.021], [3.891, 6.044, 3.078], [2.511, 6.119, 7.948], [8.704, 0.38, 5.732], [1.096, 4.096, 2.483], [3.888, 0.123, 2.919], [9.146, 5.107, 3.254], [8.151, 3.343, 5.589], [3.277, 5.144, 5.505], [3.34, 8.04, 6.206], [5.469, 10.394, 0.013], [0.04, 6.658, 7.561], [1.323, 7.015, 4.2], [1.334, 9.407, 2.614], [5.11, 3.636, 7.175], [6.76, 4.515, 2.388], [0.163, 2.197, 6.02], [6.918, 8.622, 9.84], [5.424, 9.253, 7.165], [4.589, 7.965, 9.209], [8.704, 2.447, 2.898], [4.003, 10.584, 5.504], [7.061, 1.519, 0.532], [3.349, 2.833, 3.474], [8.177, 6.414, 0.416], [7.854, 6.351, 8.116], [1.591, 1.28, 2.552], [9.03, 3.476, 0.35], [0.735, 0.706, 8.25], [9.214, 10.434, 9.865], [6.264, 1.151, 5.853], [10.371, 5.742, 10.131], [6.962, 6.852, 2.942], [6.598, 4.436, 10.595], [7.256, 3.745, 8.308], [7.318, 0.123, 3.011]], "Ti": [[2.513, 10.265, 1.464], [3.051, 6.763, 4.698], [5.643, 3.507, 9.211], [7.784, 3.015, 1.49], [0.242, 5.36, 3.396], [6.44, 7.744, 8.138], [0.133, 8.27, 3.183]]}}, "structure_relaxed_by_dft": {"cubic_cell_side_angstrom": 10.595, "positions_angstrom": {"Al": [[6.743, 5.861, 1.277], [4.526, 7.635, 2.353], [0.261, 9.808, 9.293], [3.858, 5.497, 0.244], [4.816, 9.024, 5.375], [5.282, 8.613, 0.163], [7.105, 10.194, 6.472], [7.544, 5.391, 3.908], [9.647, 7.252, 0.735]], "Hf": [[6.762, 4.914, 6.699], [9.244, 7.467, 6.577], [8.584, 4.835, 9.575], [5.536, 0.508, 1.91], [7.587, 8.717, 3.293], [7.516, 1.661, 4.336], [2.417, 1.491, 9.401], [2.687, 1.036, 4.387], [4.545, 1.342, 6.944], [4.771, 4.105, 3.293]], "Nb": [[7.39, 0.007, 9.83], [3.386, 4.744, 7.423], [9.853, 3.802, 6.157], [10.515, 0.274, 6.474], [2.255, 2.815, 1.656], [1.069, 6.78, 9.226], [3.44, 8.618, 7.924]], "O": [[1.517, 10.527, 10.483], [10.162, 9.254, 7.403], [4.407, 4.854, 9.277], [5.165, 6.65, 0.86], [2.347, 6.266, 10.536], [9.184, 8.58, 1.997], [5.886, 2.234, 3.107], [7.748, 8.655, 7.201], [4.467, 2.045, 9.006], [2.251, 3.546, 8.074], [0.409, 4.851, 5.172], [5.487, 6.393, 7.16], [8.227, 5.922, 5.566], [9.362, 8.27, 4.606], [3.936, 4.062, 1.311], [6.032, 4.787, 4.769], [3.443, 1.291, 0.737], [3.086, 2.176, 6.017], [10.514, 8.204, 10.116], [6.568, 9.151, 4.99], [9.701, 4.179, 7.921], [0.192, 6.773, 2.038], [1.136, 10.448, 5.189], [3.388, 10.551, 8.119], [7.005, 0.494, 8.134], [1.731, 8.679, 8.694], [1.542, 2.873, 10.541], [5.919, 8.868, 1.954], [3.605, 8.7, 1.123], [4.243, 8.144, 3.984], [3.848, 6.021, 3.042], [2.699, 6.43, 7.979], [8.662, 0.347, 5.707], [1.138, 4.128, 2.402], [3.856, 0.102, 2.908], [9.14, 5.049, 3.234], [8.09, 3.313, 5.555], [3.286, 5.197, 5.518], [3.303, 8.06, 6.122], [5.473, 10.377, 10.594], [0.132, 6.633, 7.528], [1.282, 7.017, 4.183], [1.344, 9.367, 2.61], [5.083, 3.633, 7.174], [6.756, 4.473, 2.407], [0.096, 2.186, 6.031], [6.94, 8.614, 9.811], [5.381, 9.164, 7.145], [4.638, 7.916, 9.213], [8.682, 2.4, 2.888], [3.996, 10.556, 5.457], [7.022, 1.554, 0.517], [3.309, 2.831, 3.517], [8.144, 6.397, 0.423], [7.847, 6.321, 8.097], [1.566, 1.281, 2.536], [9.068, 3.446, 0.325], [0.746, 0.726, 8.218], [9.205, 10.452, 9.833], [6.226, 1.13, 5.847], [10.331, 5.776, 10.107], [6.966, 6.812, 2.952], [6.622, 4.42, 10.592], [7.233, 3.694, 8.317], [7.278, 0.109, 2.984]], "Ti": [[2.501, 10.23, 1.469], [3.028, 6.769, 4.648], [5.637, 3.474, 9.226], [7.814, 3.013, 1.469], [0.26, 5.353, 3.345], [6.436, 7.705, 8.132], [0.106, 8.268, 3.186]]}}, "run_times": ["melt and quench on the learned potential PET-MAD-S 1.6 (with VASP's single points, to correct its pressure), 6 runs (97 to 100 atoms): 6,225 to 8,397 s each on 4 vCPUs (AMD EPYC).", "r²SCAN+rVV10 relaxation in VASP, 6 runs (97 to 100 atoms): 377 to 2,276 s each on 16 vCPUs (AMD EPYC, Intel Xeon).", "r²SCAN response to a field in VASP, 4 runs (97 to 100 atoms): 2,141 to 3,053 s each on 16 vCPUs (AMD EPYC).", "r²SCAN+rVV10 force constants in VASP, 4 runs (97 to 100 atoms): 522 to 915 s each on 16 vCPUs (AMD EPYC).", "r²SCAN+rVV10 elastic constants in VASP, 6 runs (97 to 100 atoms): 902 to 2,599 s each on 16 vCPUs (AMD EPYC).", "HSE06 levels in VASP, 4 runs (97 to 100 atoms): 197 to 419 s each on 16 vCPUs (AMD EPYC, Intel Xeon).", "r²SCAN optical spectrum in VASP, 4 runs (97 to 100 atoms): 750 to 1,183 s each on 16 vCPUs (AMD EPYC)."]}